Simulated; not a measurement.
{"material": "amorphous Co₈₆Zr₁₄", "nominal_atomic_percent": {"Co": 86.0, "Zr": 14.0}, "how_its_cells_were_made": "The learned potential PET-OMat-S 1.0 cooled 4 melts of about 100 atoms (starting temperature 1500 to 1900 K) at 12 to 15 K/ps, with its pressure corrected to DFT's, to 45% of their starting temperature, and then to 300 K in a few ps. VASP, in r²SCAN at one k-point, with collinear spin from a ferromagnetic start, then relaxed each glass's atoms and volume at 0 K. So fast a quench leaves more disorder than a real glass has, and the composition may really crystallise or unmix.", "cell": "Number 3 of 4. One cell's values scatter about the glass's.", "atoms_in_the_cell": {"Co": 86, "Zr": 14}, "structure": {"method": "A learned potential's quench, relaxed in r²SCAN by VASP.", "cubic_cell_side_angstrom": 10.749, "positions_angstrom": {"Co": [[8.22, 2.9, 3.64], [3.96, 3.28, 9.38], [5.4, 4.98, 6.19], [2.75, 3.51, 2.4], [6.12, 3.88, 8.21], [7.34, 8.17, 9.37], [2.03, 3.08, 0.01], [1.67, 3.99, 8.23], [2.05, 1.78, 4.04], [0.98, 6.42, 7.92], [1.61, 5.44, 10.05], [6.03, 0.2, 4.14], [2.63, 8.21, 7.04], [9.63, 8.99, 1.5], [5.01, 4.36, 2.44], [7.66, 10.13, 0.28], [6.1, 8.54, 4.7], [4.29, 9.62, 5.56], [6.55, 2.51, 2.16], [9.65, 0.62, 6.71], [0.66, 6.31, 3.89], [0.46, 7.67, 5.92], [3.89, 3.41, 7.0], [0.1, 0.29, 8.69], [6.02, 2.57, 5.53], [10.34, 2.56, 5.05], [8.31, 9.88, 7.84], [3.85, 1.02, 9.92], [10.7, 2.37, 9.82], [3.94, 3.8, 4.6], [5.94, 6.46, 10.28], [10.21, 4.78, 8.59], [8.48, 3.34, 9.26], [3.43, 10.68, 3.7], [2.75, 9.64, 1.7], [1.0, 9.22, 10.73], [9.67, 4.65, 3.73], [9.59, 6.86, 2.54], [2.33, 1.74, 8.2], [2.98, 5.8, 3.04], [3.67, 9.57, 10.3], [5.83, 4.29, 0.06], [6.09, 10.28, 9.09], [8.7, 0.89, 9.36], [0.99, 7.82, 2.0], [2.67, 1.24, 1.76], [10.11, 0.36, 0.44], [4.66, 7.33, 6.37], [5.62, 6.51, 1.85], [3.93, 1.32, 5.7], [7.5, 1.74, 7.57], [1.58, 0.72, 10.62], [2.14, 10.09, 8.67], [0.7, 10.42, 2.33], [1.23, 4.07, 4.06], [10.74, 4.95, 6.13], [10.47, 0.38, 4.32], [5.71, 8.63, 0.34], [5.07, 1.64, 7.84], [1.04, 5.21, 1.7], [6.43, 6.31, 7.94], [0.28, 8.78, 8.06], [7.05, 6.64, 5.69], [6.64, 4.6, 4.12], [1.77, 2.88, 6.09], [3.59, 4.8, 0.58], [2.18, 7.79, 9.28], [6.42, 8.65, 7.15], [6.27, 0.11, 6.46], [4.74, 8.5, 2.87], [7.05, 8.99, 2.5], [7.84, 7.54, 0.84], [4.94, 6.33, 4.21], [10.56, 8.75, 3.87], [4.37, 2.59, 0.93], [4.53, 2.01, 3.35], [8.04, 5.58, 9.58], [8.08, 1.31, 5.24], [7.39, 6.8, 3.37], [9.26, 6.6, 4.95], [10.51, 2.6, 7.49], [9.44, 9.26, 9.8], [10.24, 4.29, 0.18], [8.62, 2.27, 0.77], [4.79, 8.15, 8.84], [4.15, 10.28, 7.73]], "Zr": [[8.46, 0.39, 2.65], [6.43, 1.91, 10.14], [8.21, 4.11, 6.46], [8.49, 9.25, 5.23], [3.92, 5.74, 8.64], [0.13, 2.5, 2.15], [3.23, 7.26, 0.79], [1.51, 10.74, 6.13], [2.53, 5.59, 5.87], [7.99, 4.81, 1.47], [5.22, 0.09, 1.56], [9.02, 7.12, 7.57], [2.47, 8.26, 4.16], [10.36, 6.91, 10.52]]}}, "density": {"method": "The volume that VASP's r²SCAN gave after the learned potential's quench.", "known_error": "Against 31 measured amorphous metals it was 3% high on average, and its root-mean-square error in a change was 9%.", "g_per_cm3": 8.48}}